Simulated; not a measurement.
{"material": "amorphous As₃₂Sn₁₃Se₅₅", "family": "selector and phase-change alloys", "design": {"base": "Se", "second": "Sn", "second_percent": 13, "third": "As", "third_percent": 32, "fourth": null, "fourth_percent": 0}, "nominal_atomic_percent": {"As": 32.0, "Se": 55.0, "Sn": 13.0}, "method": "One cell of this glass, which learned potentials quenched from the melt and DFT then relaxed. One cell's values scatter about the glass's. The melts were cooled under a load, which was chosen to bring six trial glasses near their measured densities. So fast a quench leaves more disorder than a real glass has, and the composition may really crystallise or unmix. VASP then calculated the cells in r²SCAN+rVV10 at one k-point, without spin. A cell counts as relaxed if no force is over 0.15 eV/Å. A learned potential proposes how the ions follow a strain or a field, and directions in which it slides are pinned. That can leave one cell's modulus a fifth too high. The moduli are Voigt's averages, an upper bound. Neighbours are counted within 0.4 Å of the sum of their covalent radii but not across four-membered rings, and their means are over the atoms. The mean bond length averages each kind of bond's median. The formation energy is from the elements' crystals and molecules, whose runs had their own cutoff and k-meshes, with no correction. The electrons' responses are plain r²SCAN's. The spectrum is of independent electrons on a finer mesh, with the empty bands raised by HSE06's shift. Tauc's line is fitted where α is 100,000 to 400,000 per cm. The index is at 1550 nm, from that spectrum alone. The index leaves out the defects' absorption, below the Tauc gap or under 0.25 eV in r²SCAN. A nearly gapless cell's index can be a fifth from the others'.", "check_against_measurements": {"summary": "Against measurements on chalcogenide films and glasses, this method's mean error, and its root-mean-square error in a change, were: density 3% low and 4% (32 cases, and 1 with no value); Young's modulus 14% low and 20% (32 cases); index 7% high and 11% (18 cases); dielectric constant κ 4% high and 24% (8 cases, and 2 with no value); Tauc gap 22% low and 29% (27 cases). Over amorphous materials of all sorts, they were 1% high and 2% for 50 bond lengths, and 1% high and 13% for 53 coordination numbers. Between like materials the Tauc gap did no better than predicting no change. There were too few cases to judge dielectric constant κ. No formation energy or thermal conductivity was compared.", "properties": {"density": {"bar": "met", "least_change_taken_as_resolved": "10%"}, "Young's modulus": {"bar": "missed, with an error in a change of 20%, against a bar of 13% and 44% for predicting no change", "least_change_taken_as_resolved": "22%"}, "refractive index": {"bar": "missed, with an error in a change of 11%, against a bar of 3.5% and 22% for predicting no change", "least_change_taken_as_resolved": "13%"}, "mean bond length": {"bar": "missed, with an error in a change of 2.7% among films, against a bar of 2% and 22% for predicting no change", "least_change_taken_as_resolved": "4%"}, "mean coordination number": {"bar": "missed, with an error in a change of 13% (15% among films), against a bar of 10% and 69% for predicting no change", "least_change_taken_as_resolved": "17%"}}, "failed": {"Tauc gap, between like materials": "an error in a change of 29%, against a bar of 9% and 24% for predicting no change"}}, "atoms_in_the_cell": {"As": 32, "Se": 55, "Sn": 13}, "density_g_per_cm3": 4.823, "youngs_modulus_gpa": 22.728, "mean_coordination": 2.58, "mean_bond_length_angstrom": 2.505, "formation_energy_ev_per_atom": -0.131, "static_dielectric_constant": 15.303, "refractive_index": 3.125, "tauc_gap_ev": 1.138, "bulk_modulus_gpa": 17.466, "shear_modulus_gpa": 8.857, "electronic_dielectric_constant": 8.993, "hse06_gap_between_levels_at_gamma_ev": 1.108, "failures": [], "structure_from_the_learned_potential": {"cubic_cell_side_angstrom": 14.105, "positions_angstrom": {"As": [[11.929, 9.649, 6.401], [2.194, 13.822, 13.491], [8.804, 1.636, 10.606], [4.655, 8.059, 8.701], [12.976, 7.965, 1.051], [6.089, 9.536, 5.324], [8.646, 11.983, 0.556], [5.787, 6.111, 9.871], [9.519, 7.969, 1.861], [9.425, 9.825, 3.517], [9.71, 3.924, 1.576], [11.357, 0.451, 1.823], [8.67, 11.454, 7.46], [1.145, 10.002, 3.509], [9.755, 4.563, 8.374], [9.181, 1.619, 4.705], [2.593, 3.205, 5.645], [5.114, 7.439, 11.872], [3.017, 10.846, 0.705], [12.347, 10.273, 8.811], [6.085, 5.178, 0.335], [6.457, 12.387, 8.12], [6.044, 7.232, 1.816], [0.68, 12.167, 7.357], [8.366, 13.439, 11.483], [8.953, 5.697, 11.771], [8.939, 0.533, 2.487], [1.091, 7.95, 2.098], [5.551, 4.542, 3.855], [13.485, 12.681, 11.132], [3.841, 1.179, 3.334], [13.21, 5.697, 14.029]], "Se": [[8.298, 10.178, 13.072], [0.002, 5.274, 8.261], [9.139, 12.546, 5.452], [6.759, 1.604, 4.982], [4.691, 4.267, 6.087], [6.784, 2.946, 10.568], [13.514, 7.943, 5.706], [7.805, 4.39, 6.988], [0.135, 11.604, 2.009], [7.925, 9.23, 6.775], [8.004, 2.287, 1.203], [11.601, 2.612, 0.813], [4.356, 1.153, 7.799], [4.061, 5.763, 13.257], [8.641, 0.626, 8.403], [7.065, 10.207, 3.102], [11.518, 13.665, 10.09], [7.602, 6.742, 13.418], [4.896, 13.781, 1.919], [6.237, 10.685, 9.858], [11.25, 2.735, 7.327], [0.378, 6.244, 12.068], [10.78, 7.105, 12.697], [2.725, 12.619, 11.372], [6.345, 13.911, 12.679], [8.096, 6.924, 9.844], [3.185, 8.213, 10.61], [9.94, 13.488, 13.324], [4.108, 3.382, 2.331], [5.18, 10.195, 13.894], [3.253, 1.844, 13.37], [12.654, 10.906, 12.675], [1.045, 4.626, 0.846], [1.738, 13.688, 5.798], [8.003, 6.589, 3.113], [3.487, 10.299, 2.99], [11.984, 3.461, 11.436], [2.274, 10.429, 6.999], [13.941, 8.763, 9.763], [1.854, 8.835, 0.002], [3.208, 4.082, 10.337], [11.567, 7.033, 2.801], [1.487, 5.026, 4.649], [10.524, 11.27, 1.896], [10.276, 9.267, 9.496], [12.89, 11.777, 5.839], [3.209, 6.767, 7.213], [13.937, 0.217, 12.863], [5.226, 11.709, 6.105], [12.155, 0.68, 4.107], [9.808, 3.824, 3.979], [1.474, 1.259, 2.366], [10.507, 6.383, 7.076], [4.427, 6.65, 3.444], [0.759, 1.268, 9.081]], "Sn": [[5.097, 11.807, 11.895], [1.068, 3.337, 12.211], [12.376, 6.007, 10.323], [12.568, 4.988, 6.001], [6.672, 2.182, 7.717], [4.358, 1.499, 10.67], [0.247, 13.502, 3.73], [12.436, 1.943, 9.496], [6.748, 13.034, 4.059], [1.13, 8.192, 7.612], [10.553, 9.639, 11.988], [1.881, 3.471, 8.234], [13.914, 3.505, 2.995]]}}, "structure_relaxed_by_dft": {"cubic_cell_side_angstrom": 14.182, "positions_angstrom": {"As": [[12.031, 9.681, 6.506], [2.154, 13.89, 13.587], [8.73, 1.669, 10.64], [4.618, 8.199, 8.835], [13.046, 8.032, 0.972], [6.028, 9.798, 5.613], [8.579, 11.972, 0.526], [5.859, 6.266, 9.948], [9.557, 8.057, 1.871], [9.383, 9.822, 3.617], [9.824, 3.992, 1.576], [11.411, 0.449, 1.807], [8.744, 11.594, 7.684], [1.041, 10.106, 3.487], [9.826, 4.563, 8.405], [9.268, 1.639, 4.697], [2.592, 3.159, 5.641], [5.132, 7.463, 12.033], [2.981, 10.826, 0.689], [12.544, 10.342, 8.889], [6.144, 5.173, 0.381], [6.548, 12.592, 8.379], [6.106, 7.253, 1.848], [0.83, 12.027, 7.172], [8.301, 13.536, 11.557], [8.972, 5.788, 11.811], [8.999, 0.595, 2.458], [1.023, 7.979, 2.133], [5.629, 4.538, 3.889], [13.489, 12.842, 11.209], [3.904, 1.178, 3.297], [13.291, 5.739, 14.066]], "Se": [[8.34, 10.178, 13.077], [0.074, 5.222, 8.315], [9.262, 12.634, 5.647], [6.828, 1.605, 4.983], [4.709, 4.231, 6.105], [6.689, 2.939, 10.606], [13.56, 7.964, 5.759], [7.848, 4.421, 7.065], [0.032, 11.681, 1.943], [7.906, 9.402, 7.008], [8.095, 2.388, 1.206], [11.678, 2.605, 0.802], [4.313, 1.081, 7.775], [4.163, 5.609, 13.273], [8.598, 0.701, 8.417], [7.001, 10.112, 3.33], [11.489, 13.837, 10.23], [7.603, 6.79, 13.497], [4.87, 13.827, 1.951], [6.196, 10.76, 10.012], [11.287, 2.734, 7.385], [0.396, 6.306, 12.113], [10.863, 7.105, 12.704], [2.651, 12.601, 11.51], [6.299, 14.021, 12.774], [8.165, 7.131, 9.961], [3.171, 8.254, 10.786], [9.904, 13.506, 13.407], [4.193, 3.428, 2.318], [5.194, 10.298, 14.044], [3.249, 1.815, 13.407], [12.708, 10.998, 12.714], [1.055, 4.647, 0.791], [1.747, 13.689, 5.677], [8.113, 6.533, 3.045], [3.394, 10.391, 3.012], [12.075, 3.533, 11.472], [2.415, 10.315, 6.636], [0.116, 8.958, 9.725], [1.966, 8.694, 0.046], [3.262, 4.056, 10.345], [11.637, 7.196, 2.79], [1.465, 4.992, 4.705], [10.403, 11.394, 2.03], [10.54, 9.171, 9.532], [13.037, 11.735, 5.774], [3.32, 6.738, 7.341], [13.979, 0.28, 12.944], [5.371, 12.101, 6.211], [12.208, 0.604, 4.107], [9.902, 3.861, 3.982], [1.462, 1.343, 2.273], [10.536, 6.393, 7.087], [4.561, 6.686, 3.55], [0.706, 1.214, 9.064]], "Sn": [[5.054, 11.877, 12.024], [1.087, 3.38, 12.224], [12.505, 6.066, 10.348], [12.666, 4.997, 6.098], [6.579, 2.236, 7.659], [4.289, 1.421, 10.715], [0.266, 13.65, 3.582], [12.508, 1.979, 9.553], [6.958, 13.06, 4.074], [1.243, 8.194, 7.539], [10.629, 9.664, 12.033], [1.941, 3.387, 8.253], [13.977, 3.519, 2.953]]}}, "run_times": ["melt and quench on a learned NEP in LAMMPS, and an anneal on PET-MAD-S 1.6, 6 runs (100 atoms): 1,140 to 1,519 s each on 4 vCPUs (AMD EPYC).", "r²SCAN+rVV10 relaxation in VASP, 6 runs (100 atoms): 601 to 1,956 s each on 16 vCPUs (AMD EPYC, Intel Xeon).", "r²SCAN response to a field in VASP, with no result: 88 s on 16 vCPUs (Intel Xeon).", "r²SCAN+rVV10 elastic constants in VASP, 6 runs (100 atoms): 557 to 1,254 s each on 16 vCPUs (AMD EPYC, Intel Xeon).", "HSE06 levels in VASP, 4 runs (100 atoms): 296 to 360 s each on 16 vCPUs (AMD EPYC).", "r²SCAN optical spectrum in VASP, 4 runs (100 atoms): 447 to 640 s each on 16 vCPUs (AMD EPYC, Intel Xeon).", "r²SCAN response to a field in VASP, 3 runs (100 atoms): 1,189 to 1,711 s each on 16 vCPUs (AMD EPYC, Intel Xeon).", "r²SCAN+rVV10 force constants in VASP, 3 runs (100 atoms): 517 to 718 s each on 16 vCPUs (AMD EPYC, Intel Xeon)."]}